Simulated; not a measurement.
{"stack": "La-doped HfO₂/SiO₂ on Si(001)", "model": "The clean cell has 287 atoms and is 10.9 × 10.9 Å in the plane. It repeats 16 Å of Si, 6 Å of amorphous SiO₂, 11 Å of amorphous HfO₂ and 6 Å of amorphous SiO₂, with no vacuum. The cell is a periodic stack of 16 Å of Si(001), at its own r²SCAN lattice in the plane, and 11 Å of amorphous HfO₂, of about 9.0 g/cm³, with 6 Å of amorphous SiO₂ between them on each side. Two La atoms (1.7×10¹⁴ cm⁻²) lie at each interface of the SiO₂ with the HfO₂, as a dipole layer. The channel's two faces have 24 Si–O and 4 Si–H bonds, and 2 Si–Si between their own atoms. The film has just enough oxygen to close every shell. The learned potentials NEP89 and PET-MAD melted the film and cooled it over about 160 ps, with restraints that kept the faces' chosen bonds, the layers and a small dipole, and kept it from crystallising. It was chosen from several such quenches for a clean gap and a weak field in the channel, in r²SCAN. r²SCAN made and undid 24 defects in it, to let it settle, and relaxed its atoms and its period. A real interface has many local structures, and this is only one model.", "method": "Plane-wave PAW DFT, with waves that fade out about a cutoff of 510 eV and end at 561, the one k-point (¼, ¼, ¼) and 0.01 eV of Gaussian smearing. The meta-GGA r²SCAN and the screened hybrid HSE06 each relaxed all the atoms, at a fixed lattice. A layer's band edges are calculated apart, in the same functional on a k-mesh, and lined up by the potential at its inner atoms. They are the bulk material's, and lack a thin layer's confinement, though a monolayer's are those of the lone sheet. A crystal's have r²SCAN's shift from spin–orbit coupling, which nothing else has, and a glass's lie in the tails of its bands. The edges of Si are its own crystal's, unstrained, over the whole zone and with r²SCAN's shift from spin–orbit coupling. The edges of amorphous SiO₂ are the mean highest filled and lowest empty levels of 6 bulk cells of about 110 atoms, less any on an atom that lacks a bond. They lie in its bands' tails, lack spin–orbit coupling, and in HSE06 scatter by 0.03 and 0.02 eV. Learned potentials quenched those cells, which were picked from more for a low energy and a wide gap, and DFT relaxed them. The edges of amorphous HfO₂ are the mean highest filled and lowest empty levels of 6 bulk cells of about 110 atoms. They lie in its bands' tails, lack spin–orbit coupling, and in HSE06 scatter by 0.10 and 0.05 eV. Learned potentials quenched those cells, which were picked from more for a low energy and a wide gap, and DFT relaxed them.", "known_errors": "Against 36 measured valence offsets at insulators, HSE06 was 0.73 eV off on average (36% of their size), mostly too low. That missed our marks, but beat predicting no change between like cases. Against 21 measured barriers for electrons, counted from either edge of the channel, HSE06 was 0.62 eV off on average (19% of their size). That missed our marks, but beat predicting no change between like cases. Laboratories differ by over 1 eV on several of these pairs, and many samples have an interlayer that these stacks lack. So small an interface with a glass has a dipole of its own: over the unstrained models of SiO₂ on Si(001), HSE06's barrier for holes runs from 3.4 to 4.1 eV, a range of 18%. G₀W₀'s edges aren't shown to be better than the hybrids'. It has no vertex terms or vibrations, its gap of Si is 1.41 eV, or 26% over the 1.12 measured at room temperature, and a start from r²SCAN made seven crystals' gaps 6 to 15% narrower.", "band_offsets": [{"at": "interface 1, the upper (001) face of Si under SiO₂", "from": "Si", "into": "amorphous SiO₂", "barrier for holes, eV": {"HSE06": 3.92, "HISS": 4.43, "TASK": 3.7, "r²SCAN": 3.33}, "barrier for electrons, eV": {"HSE06": 2.42, "HISS": 2.71, "TASK": 3.79, "r²SCAN": 2.28}}, {"at": "interface 2, the first interface of SiO₂ with HfO₂", "from": "amorphous SiO₂", "into": "amorphous HfO₂", "barrier for holes, eV": {"HSE06": -1.36, "HISS": -1.5, "TASK": -1.37, "r²SCAN": -1.26}, "barrier for electrons, eV": {"HSE06": -0.56, "HISS": -0.68, "TASK": -1.81, "r²SCAN": -0.66}}, {"at": "interface 3, the second interface of SiO₂ with HfO₂", "from": "amorphous SiO₂", "into": "amorphous HfO₂", "barrier for holes, eV": {"HSE06": -0.96, "HISS": -1.07, "TASK": -0.98, "r²SCAN": -0.85}, "barrier for electrons, eV": {"HSE06": -0.96, "HISS": -1.11, "TASK": -2.2, "r²SCAN": -1.07}}, {"at": "interface 4, the lower (001) face of Si under SiO₂", "from": "Si", "into": "amorphous SiO₂", "barrier for holes, eV": {"HSE06": 3.7, "HISS": 4.2, "TASK": 3.47, "r²SCAN": 3.11}, "barrier for electrons, eV": {"HSE06": 2.65, "HISS": 2.94, "TASK": 4.03, "r²SCAN": 2.5}}], "layers": [{"material": "Si", "heights_angstrom": [-0.1, 15.7], "bulk_gap_eV": {"HSE06": 1.13, "HISS": 1.41, "TASK": 1.0, "r²SCAN": 0.76}, "the edges' shifts by G₀W₀ from HSE06, in the bulk crystal, eV": {"valence": -0.55, "conduction": -0.27}, "HSE06's slope of an electron's energy along z, eV/nm, by a fit that is drawn towards zero where the sites scatter": -0.04}, {"material": "amorphous SiO₂", "heights_angstrom": [15.7, 21.4], "bulk_gap_eV": {"HSE06": 7.47, "HISS": 8.54, "TASK": 8.5, "r²SCAN": 6.36}, "HSE06's slope of an electron's energy along z, eV/nm, by a fit that is drawn towards zero where the sites scatter": 0.39}, {"material": "amorphous HfO₂", "heights_angstrom": [21.4, 32.1], "bulk_gap_eV": {"HSE06": 5.55, "HISS": 6.36, "TASK": 5.32, "r²SCAN": 4.44}, "HSE06's slope of an electron's energy along z, eV/nm, by a fit that is drawn towards zero where the sites scatter": -0.32}, {"material": "amorphous SiO₂", "heights_angstrom": [32.1, 38.3], "bulk_gap_eV": {"HSE06": 7.47, "HISS": 8.54, "TASK": 8.5, "r²SCAN": 6.36}, "HSE06's slope of an electron's energy along z, eV/nm, by a fit that is drawn towards zero where the sites scatter": 0.02}], "this_cell's_own_gap_at_its_k_point_eV": {"HSE06": 1.6, "HISS": 1.91, "TASK": 1.48, "r²SCAN": 1.19}, "structure_in_HSE06": {"lattice_angstrom": [[10.888, 0.0, 0.0], [0.0, 10.888, 0.0], [-0.216, 0.287, 38.344]], "symbols": ["Si", "Si", "Si", "Si", "Si", "Si", "Si", "Si", "Si", "Si", "Si", "Si", "Si", "Si", "Si", "Si", "Si", "Si", "Si", "Si", "Si", "Si", "Si", "Si", "Si", "Si", "Si", "Si", "Si", "Si", "Si", "Si", "Si", "Si", "Si", "Si", "Si", "Si", "Si", "Si", "Si", "Si", "Si", "Si", "Si", "Si", "Si", "Si", "Si", "Si", "Si", "Si", "Si", "Si", "Si", "Si", "Si", "Si", "Si", "Si", "Si", "Si", "Si", "Si", "Si", "Si", "Si", "Si", "Si", "Si", "Si", "Si", "Si", "Si", "Si", "Si", "Si", "Si", "Si", "Si", "Si", "Si", "Si", "Si", "Si", "Si", "Si", "Si", "Si", "Si", "Si", "Si", "Si", "Si", "Si", "Si", "O", "O", "O", "H", "O", "O", "O", "O", "O", "H", "O", "O", "O", "O", "H", "O", "O", "O", "O", "O", "H", "O", "O", "Hf", "Si", "O", "O", "Si", "Hf", "O", "Hf", "O", "Si", "Si", "O", "O", "O", "Si", "O", "O", "Hf", "Si", "O", "O", "Si", "O", "O", "Hf", "O", "O", "O", "O", "O", "O", "O", "Hf", "Hf", "O", "O", "Hf", "O", "O", "O", "La", "O", "Si", "Si", "O", "O", "O", "Hf", "O", "O", "Si", "O", "O", "O", "O", "O", "O", "O", "Si", "O", "Si", "Si", "Si", "Si", "O", "O", "O", "Si", "O", "Hf", "O", "O", "O", "O", "O", "O", "O", "Hf", "O", "O", "O", "O", "Si", "O", "O", "Si", "Si", "O", "O", "O", "O", "O", "O", "Si", "O", "Si", "La", "Hf", "O", "O", "Hf", "O", "O", "Si", "O", "O", "O", "O", "Hf", "O", "Hf", "O", "O", "O", "O", "Si", "La", "O", "O", "O", "Si", "Si", "Hf", "Hf", "O", "La", "O", "O", "Hf", "Si", "O", "Hf", "Hf", "O", "O", "Hf", "O", "O", "O", "Hf", "O", "O", "O", "O", "O", "Hf", "O", "O", "Hf", "O", "O", "O", "O", "Hf", "O", "O", "O", "O", "O", "Hf", "O", "Hf", "O", "O", "O", "Hf", "O", "Hf"], "positions_angstrom": [[0.68, 0.95, 0.63], [4.3, 4.35, 0.53], [1.63, 7.02, 0.47], [3.55, 9.47, 0.3], [7.35, 1.5, 0.16], [9.24, 3.97, 0.47], [6.42, 6.61, 0.34], [9.94, 10.03, 0.53], [-0.14, 2.78, 1.83], [2.5, 0.03, 1.79], [-0.01, 8.21, 1.67], [2.77, 5.52, 1.86], [5.53, 2.63, 1.51], [8.24, 0.09, 1.81], [5.31, 8.32, 1.53], [8.01, 5.51, 1.71], [1.31, 4.14, 3.08], [4.03, 1.42, 2.94], [1.25, 9.54, 3.18], [4.08, 6.98, 3.11], [6.72, 4.06, 3.04], [9.43, 1.49, 3.26], [6.72, 9.6, 2.97], [9.44, 6.88, 3.0], [-0.08, 0.06, 4.5], [2.69, 2.77, 4.38], [-0.09, 5.52, 4.39], [2.66, 8.23, 4.5], [5.36, 0.06, 4.35], [8.04, 2.82, 4.53], [5.4, 5.5, 4.39], [8.08, 8.24, 4.36], [1.33, 1.42, 5.79], [4.01, 4.16, 5.75], [1.27, 6.85, 5.79], [4.03, 9.62, 5.79], [6.68, 1.41, 5.79], [9.46, 4.18, 5.8], [6.76, 6.85, 5.76], [9.42, 9.58, 5.78], [-0.06, 2.8, 7.12], [2.68, 0.07, 7.16], [-0.09, 8.24, 7.13], [2.64, 5.49, 7.13], [5.34, 2.8, 7.14], [8.07, 0.05, 7.13], [5.39, 8.22, 7.11], [8.11, 5.53, 7.16], [1.29, 4.14, 8.49], [4.0, 1.45, 8.52], [1.29, 9.59, 8.5], [4.01, 6.86, 8.47], [6.73, 4.15, 8.49], [9.44, 1.42, 8.47], [6.73, 9.59, 8.49], [9.47, 6.89, 8.51], [-0.06, 0.1, 9.83], [2.62, 2.78, 9.86], [-0.05, 5.52, 9.84], [2.66, 8.2, 9.85], [5.39, 0.09, 9.84], [8.06, 2.75, 9.84], [5.37, 5.51, 9.84], [8.09, 8.24, 9.85], [1.27, 1.44, 11.26], [4.0, 4.13, 11.19], [1.31, 6.84, 11.24], [4.03, 9.61, 11.15], [6.7, 1.43, 11.28], [9.46, 4.13, 11.12], [6.74, 6.87, 11.2], [9.45, 9.64, 11.16], [-0.12, 2.84, 12.58], [2.71, 0.06, 12.53], [-0.08, 8.28, 12.48], [2.67, 5.42, 12.61], [5.26, 2.78, 12.62], [8.13, 0.09, 12.59], [5.39, 8.28, 12.53], [8.1, 5.43, 12.48], [1.3, 4.05, 14.05], [3.9, 1.41, 14.08], [1.3, 9.64, 13.84], [4.05, 6.88, 13.84], [6.69, 4.15, 13.89], [9.42, 1.51, 13.98], [6.77, 9.61, 13.93], [9.48, 6.82, 13.74], [0.31, 0.47, 15.07], [1.98, 2.17, 15.4], [0.23, 5.84, 15.12], [2.48, 8.05, 15.1], [5.62, 0.3, 15.27], [7.76, 2.62, 15.31], [5.63, 5.79, 15.18], [7.93, 7.91, 15.08], [1.35, 6.96, 15.54], [6.79, 6.88, 15.63], [6.69, 1.45, 15.74], [-0.09, -0.03, 16.4], [2.03, 2.35, 17.07], [-0.4, 5.43, 16.55], [3.17, 8.59, 16.47], [5.05, -0.42, 16.62], [8.21, 3.42, 16.66], [5.02, 5.22, 16.41], [8.86, 8.37, 16.35], [2.41, 8.47, 38.25], [8.02, 3.12, 38.22], [5.1, 5.75, 38.22], [0.81, 1.78, 37.66], [3.17, 3.94, 37.74], [0.94, 6.49, 37.5], [3.46, 10.63, 37.26], [7.26, 0.98, 37.05], [9.69, 4.98, 37.53], [6.84, 7.41, 37.45], [9.04, 9.96, 37.39], [6.1, 12.9, 31.67], [2.32, -4.93, 26.79], [4.28, -3.03, 19.75], [9.27, 6.55, 32.94], [6.33, -0.48, 22.33], [-6.62, 4.3, 21.31], [26.53, -11.17, 21.06], [-1.07, 8.48, 26.26], [12.05, 7.88, 24.44], [17.05, 26.88, 24.42], [12.23, 15.56, 31.81], [10.94, 1.79, 32.2], [3.06, 10.67, 34.64], [16.67, 7.21, 29.31], [-3.47, -1.3, 29.05], [8.91, 8.31, 17.94], [7.44, 7.97, 18.51], [18.91, 15.53, 29.43], [-14.99, -2.58, 22.33], [8.13, 3.97, 18.18], [-0.04, 26.41, 30.66], [9.36, 11.46, 20.42], [6.03, 12.85, 33.29], [4.81, 19.54, 26.59], [7.4, -1.01, 35.24], [13.66, -1.0, 26.58], [11.89, 11.0, 36.09], [5.1, 4.42, 30.53], [0.03, 4.17, 23.56], [10.51, 6.18, 35.34], [9.0, 38.15, 25.58], [23.96, -5.12, 30.85], [-0.17, 7.14, 31.03], [10.72, 15.2, 25.53], [-6.9, 12.62, 24.23], [1.96, 12.87, 23.92], [-16.08, 11.89, 19.89], [3.26, 10.03, 29.99], [29.64, 15.15, 31.84], [-5.77, 7.42, 31.77], [1.5, 9.25, 31.22], [20.67, 8.94, 32.01], [4.17, -0.1, 25.04], [4.64, 7.43, 33.33], [2.05, 16.67, 20.08], [-8.32, -9.2, 19.71], [24.06, 11.81, 29.6], [15.79, 16.46, 22.06], [8.36, 11.18, 22.11], [-14.4, -8.32, 33.91], [1.74, 20.45, 28.44], [13.5, 0.4, 36.03], [14.1, 18.9, 29.86], [-1.44, -1.16, 18.43], [11.55, 5.23, 33.16], [2.65, -4.07, 23.7], [23.3, 14.92, 26.8], [9.5, -5.87, 21.59], [-8.01, 9.88, 20.87], [10.31, -0.22, 19.42], [2.23, 7.95, 26.3], [0.05, 11.07, 34.78], [-0.74, 5.61, 33.88], [8.48, -7.5, 33.07], [6.49, 9.85, 33.89], [2.81, 7.22, 20.01], [3.92, -9.97, 22.35], [5.79, 13.37, 24.11], [3.98, 4.44, 33.8], [7.27, 9.58, 32.48], [13.01, 1.96, 21.66], [1.06, 5.67, 21.39], [7.5, -8.08, 19.07], [-8.36, 3.38, 29.15], [0.33, 9.57, 20.25], [-1.27, 4.41, 18.69], [4.79, 16.75, 33.77], [2.74, 12.91, 36.06], [9.01, 8.79, 28.03], [12.82, -10.01, 26.74], [-5.84, 2.11, 29.08], [16.49, 14.48, 20.68], [7.24, -5.58, 18.35], [10.52, 5.63, 18.13], [13.55, 10.84, 17.68], [4.32, 9.16, 18.76], [10.98, 5.41, 36.67], [10.94, 4.43, 21.98], [7.46, 2.12, 21.61], [8.12, -3.28, 30.91], [-4.57, 5.03, 27.33], [-5.1, 0.45, 33.81], [-2.41, 9.18, 21.66], [-1.44, 2.34, 32.31], [6.56, 13.19, 20.28], [-1.0, 25.87, 27.54], [6.82, -4.26, 19.19], [-11.84, 7.42, 21.5], [-4.72, 0.33, 28.56], [0.52, 1.32, 33.7], [0.79, 16.95, 25.45], [5.4, 6.85, 27.36], [11.98, 17.04, 28.41], [6.67, -0.01, 26.67], [8.25, 10.81, 36.26], [-3.27, 1.78, 28.95], [-5.6, 8.13, 23.83], [18.31, 18.27, 26.82], [14.68, 16.85, 28.3], [3.22, 1.97, 27.85], [-6.67, -8.21, 26.19], [13.19, 9.7, 33.08], [14.36, 14.29, 22.37], [11.48, 3.11, 21.26], [-1.2, 0.02, 27.77], [1.11, 5.59, 18.78], [1.42, 9.78, 21.48], [14.47, 2.35, 31.16], [7.29, 6.67, 20.74], [0.37, 0.81, 18.6], [9.62, 0.58, 23.55], [1.92, 1.25, 18.3], [3.8, 9.78, 17.36], [-10.43, 11.7, 24.52], [-2.59, 5.44, 27.54], [9.89, 7.1, 18.54], [-3.56, 4.63, 22.44], [12.07, 2.9, 31.76], [9.32, -6.65, 34.14], [6.7, 3.29, 30.15], [2.5, 14.47, 36.34], [4.08, 10.87, 27.97], [0.36, 11.06, 29.18], [15.02, 17.05, 30.25], [5.11, -2.41, 21.01], [5.52, 19.44, 34.11], [12.05, -3.15, 29.72], [3.12, 7.94, 33.38], [15.07, -15.88, 25.86], [-5.62, 21.09, 30.17], [9.18, 12.87, 27.45], [5.2, 6.71, 19.08], [10.8, 11.42, 31.18], [4.82, 3.03, 33.63], [3.21, -6.23, 20.13], [0.3, -1.17, 33.88], [5.87, 20.6, 25.3], [13.83, 15.18, 32.56], [18.71, 17.7, 23.16], [6.01, 14.52, 25.76], [-1.46, 0.52, 35.27], [1.09, -2.34, 22.42], [3.26, -6.45, 35.21], [-7.54, 0.01, 31.88], [-10.2, 14.95, 28.8], [0.96, 14.96, 36.36], [-14.05, 24.75, 26.42], [18.44, -1.78, 24.35], [-0.49, 13.05, 25.74], [-1.66, 6.8, 28.7], [9.09, 5.89, 30.81], [11.97, 0.3, 22.22], [6.47, -2.28, 30.65], [10.36, 20.05, 29.51], [1.34, -11.85, 24.96], [10.21, 7.46, 23.76], [8.64, 7.48, 24.98], [10.76, 13.03, 28.81], [4.49, 6.37, 23.92]]}, "run_times": ["r²SCAN relaxation (287 atoms): 182 s on 16 vCPUs (AMD EPYC).", "r²SCAN single point with a search for lower states in the DFT code (287 atoms): 214 s on 32 vCPUs (AMD EPYC).", "HSE06 relaxation (287 atoms): 473 s on 32 vCPUs (AMD EPYC).", "HSE06 single point with a search for lower states in the DFT code (287 atoms): 79 s on one H200.", "HISS single point with a search for lower states in the DFT code (287 atoms): 97 s on one H200.", "TASK single point with a search for lower states in the DFT code (287 atoms): 197 s on 32 vCPUs (AMD EPYC)."]}